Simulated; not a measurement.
{"formula": "CoCrI6", "space_group": "C2/c", "property": "Bader charges", "method": {"name": "r²SCAN+U+rVV10 (U = 2.3 eV on Co and 1 eV on Cr), with Bader's analysis of the density", "program": "our DFT code", "known_error": "In our tests on over 100 crystals, our DFT code's and VASP's mean charges of an element differed by 0.01 e in the median, and by about 0.3 e at most, in perchlorates, where our DFT code's match a calculation with all the electrons."}, "notes": ["A Bader charge is not an oxidation state: in a salt it's usually smaller, and in an alloy it also counts how the atoms share the space.", "Our own script averages the atoms' charges, and gives any maximum of the density on a bond between two like atoms of a non-metal or metalloid to those atoms.", "Electrons between the atoms, as in an electride, count as an atom's unless the density has a maximum there.", "The values leave out spin–orbit coupling.", "The remaining notes are on the crystal's structure and ground state.", "r²SCAN+U+rVV10 can choose the wrong magnetic order, or give one to a crystal that really has none."], "caution": "The crystal's structure or ground state is in some doubt; see the notes after the results.", "structure": {"cell": {"a": 6.834, "b": 12.035, "c": 13.027, "beta": 91.21}, "sites": [["Co", "4e", 0, 0.1694, 0.25], ["Cr", "4e", 0, 0.5004, 0.25], ["I", "8f", 0.1538, 0.3366, 0.3721], ["I", "8f", 0.1759, 0.006, 0.3691], ["I", "8f", 0.1731, 0.3402, 0.8709]], "relaxed_in": "r²SCAN+U+rVV10 (U = 2.3 eV on Co and 1 eV on Cr)", "starting_structure": "a guess, made by putting other elements into another crystal's structure, and relaxing or resizing it with learned potentials"}, "values": {"mean_charges_e": {"Co": 0.89, "Cr": 1.24, "I": -0.36}, "mean_basin_volumes_Å3": {"Co": 12.5, "Cr": 11.5, "I": 40.6}}, "ground_state": {"method": "r²SCAN+U+rVV10", "program": "our DFT code", "energy_above_hull_meV_per_atom": 72, "magnetic_order": "ferromagnetic"}, "notes_on_the_results": {"notes": ["The remaining notes are on the crystal's structure and ground state.", "The crystal comes out as a metal with its U, which suits insulators: a U favours moments, and an order of charges or orbitals that would open a gap can be missed."]}, "run_times": {"this_property": ["Our DFT code, r²SCAN+U+rVV10 single point with Bader charges (16 atoms, 160 k-points, spin-polarised): 66 s on 16 vCPUs (AMD EPYC)."]}}